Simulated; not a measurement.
{"formula": "Ti6In2CO", "space_group": "Fm-3m", "property": "orbital make-up of the electronic states", "method": {"name": "r²SCAN, with Löwdin's projections of the states", "program": "our DFT code", "known_error": "In our tests on 61 crystals, our DFT code and VASP agreed within 0.05 eV on a centre and 1 point on a share nine times in ten, but another choice of orbitals often changes a share by 10 to 60% of itself, and typically moves a centre by 0.1 eV, or by 0.3 for an early metal's d and 0.7 for a metal's p."}, "notes": ["Our DFT code projects the states on free atoms' orbitals, made orthogonal by Löwdin's method, and our own script averages over energy, so counts and shares are approximate.", "A shell's centre is the mean energy of the middle 80% of its filled states, over all its element's atoms, and its marks are the means around their 10% and 90% points. Its count includes its share of the bonds, so a formally empty shell has one too.", "What a shell has below the lowest energy that is counted, as in the 2s bands of N, O and F, is left out, so its count can be short.", "Energies are from the Fermi level, and states are counted down to −12 eV, or −17 for In 5s. A shell may have gaps between its marks, so its centre is a mean and needn't be a level. Weight in a distant band can pull a mark far out, and the centre too.", "Densities of states are of both spins, and are converged to about 5%, except beside narrow peaks and in dips. Those at the Fermi level are averaged over about 0.1 eV, so beside a steep edge they take in its tail.", "The rest of the states lies in shells that aren't named, such as most elements' outer s, or in no orbital, as between the atoms. Most metals' empty p shells aren't projected on, so their neighbours' counts and shares take in part of that weight.", "These states are calculated without spin–orbit coupling, which would split In 5p."], "caution": "The crystal's structure or ground state is in some doubt; see the notes after the results.", "structure": {"cell": {"a": 8.44}, "sites": [["Ti", "24e", 0.2495, 0, 0], ["In", "8c", 0.25, 0.25, 0.25], ["C", "4a", 0, 0, 0], ["O", "4b", 0.5, 0.5, 0.5]], "relaxed_in": "r²SCAN", "starting_structure": "a calculated one from the Alexandria database"}, "values": {"filled_shells": {"Ti 3d": {"electrons_per_atom": 2.9, "centre_eV": -1.94, "lower_mark_eV": -5.9, "upper_mark_eV": -0.3}, "In 5s": {"electrons_per_atom": 1.2, "centre_eV": -6.79, "lower_mark_eV": -8.0, "upper_mark_eV": -4.9}, "In 5p": {"electrons_per_atom": 2.7, "centre_eV": -2.73, "lower_mark_eV": -5.0, "upper_mark_eV": -1.8}, "C 2p": {"electrons_per_atom": 3.4, "centre_eV": -3.96, "lower_mark_eV": -4.8, "upper_mark_eV": -2.7}, "O 2p": {"electrons_per_atom": 4.9, "centre_eV": -7.75, "lower_mark_eV": -8.1, "upper_mark_eV": -5.9}}, "states_at_the_fermi_level_per_eV_per_atom": 0.52, "mean_states_per_eV_per_atom_in_ranges_from_the_fermi_level": {"−1.5 to 0 eV": 0.53, "−0.3 to 0 eV": 0.61, "0 to 0.3 eV": 1.04, "0 to 1.5 eV": 0.96}, "shares_at_the_fermi_level_percent": {"Ti 3d": 89, "In 5p": 3, "O 2p": 1, "C 2p": 1, "the rest": 5}, "states_at_the_fermi_level_per_eV_per_atom_of_its_element": {"Ti 3d": 0.77, "In 5s": 0.005, "In 5p": 0.088, "C 2p": 0.054, "O 2p": 0.057}}, "ground_state": {"method": "r²SCAN", "program": "our DFT code", "energy_above_hull_meV_per_atom": 56, "magnetic_order": "antiferromagnetic"}, "notes_on_the_results": {"notes": ["Within 1.5 eV of the Fermi level the density of states, per eV and atom and averaged over about 0.1 eV, is highest (1.23) at +0.25 eV. Within 1.5 eV of the Fermi level it is lowest (0.16) at the lower end of that range.", "The remaining notes are on the crystal's structure and ground state.", "DFT often gives a metal weak moments that the real one lacks, so this one's may not be real.", "In its magnetic order, a distortion strains the crystal by up to 2.4% and shifts atoms by up to 0.04 Å, which is averaged out in the structure that is given."]}, "run_times": {"this_property": ["Our DFT code, r²SCAN single point with density of states (20 atoms, 180 k-points, 968-point k-mesh for the density of states, spin-polarised): 3.7 min on 16 vCPUs (Intel Xeon)."]}}